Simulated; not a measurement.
{"formula": "Cu2InS3", "space_group": "Cc", "property": "electric field gradients and quadrupole couplings", "method": {"name": "r²SCAN", "program": "dft", "known_error": "In our tests on 74 crystals, 83 quadrupole couplings of various elements lay typically 10% from the measured ones, and within 25% four times in five, though small ones can be far off."}, "notes": ["The gradients are for atoms at rest. Vzz is the tensor's principal value of largest size. A coupling is the size of eQVzz/h, for the isotope's tabulated quadrupole moment Q (Stone, IAEA, INDC(NDS)-0833, 2021). A site's number counts its element's sites in the structure's order.", "Spin–orbit coupling is left out, which can move the gradients at and beside In. In our tests it moved some heavy elements' by next to nothing, and Bi's in Bi₂Se₃ by over half."], "caution": "Some of these results are doubtful; see the notes after them.", "structure": {"cell": {"a": 6.645, "b": 11.49, "c": 6.598, "beta": 109.32}, "sites": [["Cu", "4a", 0, 0.0809, 0], ["Cu", "4a", 0.0132, 0.2457, 0.5015], ["In", "4a", 0.0154, 0.4081, 0.0115], ["S", "4a", 0.3698, 0.0927, 0.1112], ["S", "4a", 0.374, 0.2655, 0.6374], ["S", "4a", 0.4085, 0.4164, 0.1377]], "relaxed_in": "r²SCAN", "starting_structure": "a calculated one from the Alexandria database"}, "values": {"sites": {"Cu1": {"Vzz_1e21_V_per_m2": -1.11, "asymmetry": 0.47, "Vzz_axis": "towards a neighbouring S", "isotope": "63Cu", "quadrupole_coupling_size_MHz": 5.92, "highest_NQR_line_MHz": 3.07}, "Cu2": {"Vzz_1e21_V_per_m2": -0.65, "asymmetry": 0.66, "Vzz_axis": "at 61° to its shortest bond (to S)", "isotope": "63Cu", "quadrupole_coupling_size_MHz": 3.44, "highest_NQR_line_MHz": 1.84}, "In": {"Vzz_1e21_V_per_m2": 4.11, "asymmetry": 0.91, "isotope": "115In", "quadrupole_coupling_size_MHz": 76.7, "highest_NQR_line_MHz": 11.9}, "S1": {"Vzz_1e21_V_per_m2": -5.0, "asymmetry": 0.49, "isotope": "33S", "quadrupole_coupling_size_MHz": 8.39, "highest_NQR_line_MHz": 4.36}, "S2": {"Vzz_1e21_V_per_m2": 4.78, "asymmetry": 0.18, "isotope": "33S", "quadrupole_coupling_size_MHz": 8.02, "highest_NQR_line_MHz": 4.03}, "S3": {"Vzz_1e21_V_per_m2": 4.58, "asymmetry": 0.15, "isotope": "33S", "quadrupole_coupling_size_MHz": 7.68, "highest_NQR_line_MHz": 3.85}}}, "ground_state": {"method": "r²SCAN", "program": "dft", "energy_above_hull_meV_per_atom": 0, "magnetic_order": "none"}, "notes_on_the_results": {"notes": ["At Cu1, a coarser mesh of k-points changes the gradient by 7%.", "At Cu2, a coarser mesh of k-points changes the gradient by 14%.", "By Löwdin's projections, Cu1's d orbitals hold 9.67 electrons, and dxy + dx²−y² − (dxz + dyz)/2 − dz² is −0.06, with z along the axis of Vzz; Cu2's d orbitals hold 9.67 electrons, and dxy + dx²−y² − (dxz + dyz)/2 − dz² is −0.04, with z along the axis of Vzz. These counts move charge from anions to cations, so they compare only between sites with like neighbours, and to about 0.03 electron. A positive imbalance makes Vzz more positive, but uneven p orbitals, which aren't counted, often outweigh it.", "At In, S1, S2 and S3, a coarser mesh of k-points may change the gradient by up to a quarter, or by 0.04 × 10²¹ V/m² where it is small.", "Where the asymmetry is near 1, Vzz's sign and axis say little."]}, "run_times": {"this_property": ["r²SCAN single point with electric field gradients, 2 runs (12 atoms): 27 s (448 k-points) and 63 s (864 k-points) on 16 vCPUs (AMD EPYC).", "r²SCAN single point (12 atoms, 448 k-points): 31 s on 16 vCPUs (AMD EPYC).", "Together these used 32 vCPU-minutes."]}}